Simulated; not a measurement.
{"formula": "Na4IrO5", "space_group": "P-1", "property": "band gap", "method": {"name": "HSE06, without phonons or spin–orbit coupling", "program": "dft", "known_error": "In our one test on a magnet of a 4d or 5d metal HSE06's gap was about 2 eV wider than the measured one, and in 44 magnetic insulators of 3d metals it missed by 0.7 eV on average."}, "notes": ["Whether the gap is direct is judged in the zone of the magnetic cell, which is twice as large as the crystal's primitive cell and folds its bands.", "Spin–orbit coupling, which is left out, may change this gap.", "The remaining notes are on the crystal's structure and ground state.", "The magnetic orders were compared without spin–orbit coupling, which is strong on Ir, and can change which is lowest.", "r²SCAN can choose the wrong magnetic order, or give one to a crystal that really has none."], "caution": "The crystal's structure or ground state is in some doubt; see the notes after the results.", "structure": {"cell": {"a": 5.617, "b": 5.631, "c": 8.433, "alpha": 109.2, "beta": 101.54, "gamma": 102}, "sites": [["Na", "1a", 0, 0, 0], ["Na", "1f", 0.5, 0, 0.5], ["Na", "2i", 0.0853, 0.198, 0.7041], ["Na", "2i", 0.202, 0.4001, 0.4008], ["Na", "2i", 0.2918, 0.5827, 0.0967], ["Ir", "2i", 0.3971, 0.8013, 0.7979], ["O", "2i", 0.1001, 0.6275, 0.8439], ["O", "2i", 0.1891, 0.8169, 0.5956], ["O", "2i", 0.3028, 0.0198, 0.2422], ["O", "2i", 0.3856, 0.1572, 0.9626], ["O", "2i", 0.4412, 0.4705, 0.6823]], "relaxed_in": "r²SCAN", "starting_structure": "a guess, made by putting other elements into another crystal's structure, and relaxing or resizing it with learned potentials"}, "values": {"band_gap_eV": 2.23, "gap_type": "indirect, but nearly direct", "least_direct_gap_eV": 2.26, "band_gap_with_spin_orbit_eV": null}, "ground_state": {"method": "r²SCAN", "program": "dft", "energy_above_hull_meV_per_atom": 0, "band_gap_eV": 1.0, "band_gap_with_spin_orbit_eV": 0.81, "magnetic_order": "antiferromagnetic"}, "notes_on_the_results": {"notes": ["HSE06 with spin–orbit coupling isn't set up here for magnets. The change that the coupling makes in r²SCAN would leave a gap of 2.04 eV, but what it does to this partly filled shell there needn't hold in HSE06.", "The remaining notes are on the crystal's structure and ground state.", "The ground state's band edges weren't searched for again with spin–orbit coupling, so its gap with that may be too wide."]}, "run_times": {"this_property": ["HSE06 single point with band energies (40 atoms, 18 k-points, bands at 9 k-points, spin-polarised): 59 s on 32 vCPUs (AMD EPYC)."]}}